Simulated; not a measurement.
{"capacitor": "A film of wurtzite AlN (0001), 8 cation planes thick, at the polar bulk's lattice, between Ti-ended TiN(111) electrodes, with 1/3 N removed for each outermost cation at the top face", "model": "It's a periodic stack at 0 K, which starts as one domain with abrupt, coherent interfaces, though the search may move their outermost anions. One slab of the electrode joins the film's top to the next image's bottom, which shorts the capacitor. The cell's area is 25.0 Å², each plane has 3 of the film's cations, and the electrodes are strained onto it. Unless a change is named, the film starts stoichiometric, in whole bilayers. Polarisation is counted from the flat, layered form's, so it points to the metal-polar face.", "method": "Plane-wave PAW DFT in VASP 6.6.1 at 520 eV, with 6 irreducible k-points, Gaussian smearing of 0.15 eV and no spin. For each face the learned potential PET-MAD proposed structures, from a basin-hopping search of the registry and the outermost atoms' places, at one orientation of the electrode. Where it found several low ones, they were ranked by three DFT steps each, in a film of 6 cation planes whose middle was held as in the bulk. The whole stack's atoms and its third cell vector were then relaxed in r²SCAN+rVV10, with PET-MAD proposing the steps. Every other method is a single point on that structure. A barrier is the distance from the Fermi level to the film's band edge, extrapolated to its outermost cations along the straight line of the electrostatic potential at its middle's atoms, whose slope is the field. In a polar (001) fluorite that line is fitted with a tail from each face, which falls to 31% a plane, so its field is the one that the middle would have without the faces' distortions. r²SCAN+rVV10's edges are those of a crystal that repeats the film's middle, on a Γ-centred mesh and without spin–orbit coupling. Each other method's edges are those, moved by its difference from r²SCAN+rVV10 in the bulk. r²SCAN+rVV10, PBEsol, LDA and RPBE, whose gaps are too small, are each self-consistent in the whole stack, as is TASK, whose gap is wider. The values with HSE06's edges keep r²SCAN+rVV10's potential and Fermi level in the stack. The polarisation is the Berry phase of the crystal that repeats the middle, and the displacement field adds the electrons' response to the film's field, by PBEsol's optical permittivity. A layer's offset is null where it lacks a fifth or more of the bulk's anions. A contact is a pair within 1.2 times the sum of its covalent radii, and isn't a bond where anions lie between two metals.", "known_errors": "These ideal interfaces miss our marks against measured ones, which are rough, oxidised and full of defects. Our 52 barriers with HSE06's edges are a mean of 0.6 eV (28%) off, counting three that we couldn't calculate as wholly wrong, and their changes between electrodes 0.47 eV (94%), with 71% of signs right. In GaN the Fermi level always came out too near the valence band, by up to 1.2 eV. In our own tests, HSE06 in the whole stack differed from its edges alone by a mean of 0.15 eV, and by up to 0.7 (25%). An electrode twice as thick moved two stacks' barriers by up to 0.07 eV (3%), and Quantum ESPRESSO matched VASP's PBEsol barriers to a mean of 0.01 eV (under 1%). The barriers' changes on switching also miss our mark. Eight are a mean of 0.7 eV (130%) from measured ones, which is worse than guessing no change. SrRuO₃'s screening length on BaTiO₃ is 2.1 and 3.4 times two measured ones. An electrode twice as thick moved two stacks' changes by 0.05 eV (14 and 10%). The four built-in voltages that we checked against measurements were a mean of 1.3 V (about 190%) off, and two had the wrong sign. These energies have no measured values to be checked against. Faces of nearly the same energy can have very different barriers, and the search can miss a lower one. Between HfO₂, Hf₀.₅Zr₀.₅O₂ and ZrO₂ on one electrode, beyond the usual shift between those films, 30% of the barriers differed by over 0.25 eV (14% of their mean), and the worst by 2.5 eV, which can reverse the change on switching. So such a difference may come from the face that was found, and not from the film or electrode.", "numerical_checks": {"polarised_upwards": "The relaxation took 5 DFT points, and left a largest force of 0.028 eV/Å. A single point with spin ended with moments of up to 0.30 µB, on Ti, and an energy 0.025 eV a cell lower. A finer k-mesh moves PBEsol's barriers by up to 0.010 eV (0.2% of its gap), and the voltage across the film from -0.311 to -0.302 V (by 3%). Spin moves r²SCAN+rVV10's barriers by up to 0.170 eV (3.4% of its gap), and the voltage across the film from -0.212 to -0.381 V (by 80%).", "polarised_downwards": "The relaxation took 6 DFT points, and left a largest force of 0.027 eV/Å. A single point with spin ended with no moment over 0.05 µB. A finer k-mesh moves PBEsol's barriers by up to 0.020 eV (0.5% of its gap), and the voltage across the film from -1.214 to -1.244 V (by 2%)."}, "doubts": ["In the capacitor that it's compared with, spin moves r²SCAN+rVV10's barriers by up to 0.138 eV (2.8% of its gap), and the voltage across the film from 0.364 to 0.239 V (by 35%).", "Some of these results are doubtful; see the notes after them."], "the_film's_bulk": {"lattice": "stress-free", "atoms_in_its_cell": 4, "that_cell's_r²SCAN+rVV10_edges_A": [3.101, 3.101, 4.968], "angles_deg": [90.0, 90.0, 120.0], "gaps_eV": {"r²SCAN+rVV10": 4.93, "PBEsol": 4.22, "LDA": 4.32, "RPBE": 4.34, "TASK": 6.01, "HSE06": 5.67}, "the_polar_phase's_r²SCAN+rVV10_polarisation_across_the_film_uC_per_cm2": 135.2, "its_PBEsol_optical_permittivity": 4.7}, "the_electrodes": {"crystal": "rock-salt TiN", "face": "Ti-ended TiN(111)", "r²SCAN+rVV10_bulk_a_b_c_A": [4.222, 4.222, 4.222], "principal_strains_to_fit_the_film_percent": [3.9, 3.9], "atomic_planes": 7, "atoms_in_its_first_plane": {"Ti": 3}}, "on_switching": {"about": "Each polarity has its own lowest interfaces, so these include any change in their bonding or registry, which a real electrode may not follow. The effective screening length is ε₀ times the barrier's change over the displacement field's, and is negative where that bonding outweighs the imperfect screening.", "the_bottom_electrode": {"electron_barrier_with_the_polarisation_pointing_away_less_towards_it_eV": {"r²SCAN+rVV10": -0.36, "PBEsol": -0.26, "LDA": -0.24, "RPBE": -0.31, "TASK": -0.53, "the_methods_agree_in_sign": "yes", "PBEsol_on_a_finer_k-mesh": -0.27, "r²SCAN+rVV10_with_spin": -0.19}, "r²SCAN+rVV10_effective_screening_length_A": -0.012}, "the_top_electrode": {"electron_barrier_with_the_polarisation_pointing_away_less_towards_it_eV": {"r²SCAN+rVV10": -0.7, "PBEsol": -0.64, "LDA": -0.64, "RPBE": -0.65, "TASK": -0.79, "the_methods_agree_in_sign": "yes", "PBEsol_on_a_finer_k-mesh": -0.67, "r²SCAN+rVV10_with_spin": -0.7}, "r²SCAN+rVV10_effective_screening_length_A": -0.022}, "built-in_voltage_as_the_top's_electron_barrier_less_the_bottom's_interpolated_to_no_displacement_field_V": {"r²SCAN+rVV10": -0.73, "PBEsol": -0.75, "LDA": -0.78, "RPBE": -0.72, "TASK": -0.74, "the_methods_agree_in_sign": "yes"}, "mean_of_the_two_electron_barriers_upwards_less_downwards_eV": {"r²SCAN+rVV10": 0.17, "PBEsol": 0.19, "LDA": 0.2, "RPBE": 0.17, "TASK": 0.13, "the_methods_agree_in_sign": "yes"}, "energy_polarised_upwards_less_downwards_J_per_m2": {"r²SCAN+rVV10": 0.12, "PBEsol": 0.14, "LDA": 0.16, "RPBE": -0.04, "the_methods_agree_in_sign": "no", "PBEsol_on_a_finer_k-mesh": 0.14, "r²SCAN+rVV10_with_spin": 0.1}, "r²SCAN+rVV10_voltage_on_the_top_electrode_that_would_make_both_equally_stable_to_first_order_V": -0.04}, "what_the_change_does": {"about": "These are against the same capacitor with no change. The changed face was searched afresh, so they include any change in its reconstruction or registry, which can outweigh a small change's own effect. The N goes to N₂ at 0 K, with no zero-point energy or correction of the molecule's binding.", "without_the_change": "It stays polar, with 101% of the bulk's polarisation across its middle.", "polarised_upwards": {"outcome": "It stays polar, with 100% of the bulk's polarisation across its middle.", "shift_of_the_top's_electron_barrier_eV": {"r²SCAN+rVV10": -0.59, "PBEsol": -0.59, "LDA": -0.61, "RPBE": -0.57, "TASK": -0.64, "the_methods_agree_in_sign": "yes"}, "energy_of_the_change_eV_for_each_atom_removed": {"r²SCAN+rVV10": 4.3, "PBEsol": 3.68, "LDA": 4.13, "RPBE": 3.14, "the_methods_agree_in_sign": "yes", "PBEsol_on_a_finer_k-mesh": 3.68, "r²SCAN+rVV10_with_spin": 4.29}}, "polarised_downwards": {"outcome": "It stays polar, with 102% of the bulk's polarisation across its middle.", "shift_of_the_top's_electron_barrier_eV": {"r²SCAN+rVV10": -0.92, "PBEsol": -0.96, "LDA": -1.0, "RPBE": -0.91, "TASK": -0.91, "the_methods_agree_in_sign": "yes"}, "energy_of_the_change_eV_for_each_atom_removed": {"r²SCAN+rVV10": 4.12, "PBEsol": 3.46, "LDA": 3.88, "RPBE": 3.2, "the_methods_agree_in_sign": "yes", "PBEsol_on_a_finer_k-mesh": 3.46, "r²SCAN+rVV10_with_spin": 4.13}}}, "polarised_upwards": {"outcome": "It stays polar, with 100% of the bulk's polarisation across its middle.", "between_the_outermost_cation_planes_A": 17.49, "barriers_at_the_bottom_and_top_eV": {"HSE06's edges on r²SCAN+rVV10's line-up": {"for_electrons": [2.21, 2.0], "for_holes": [3.46, 3.67]}, "r²SCAN+rVV10": {"for_electrons": [2.12, 1.91], "for_holes": [2.81, 3.02]}, "PBEsol": {"for_electrons": [1.82, 1.5], "for_holes": [2.4, 2.71]}, "LDA": {"for_electrons": [1.94, 1.58], "for_holes": [2.38, 2.74]}, "RPBE": {"for_electrons": [1.85, 1.61], "for_holes": [2.48, 2.73]}, "TASK": {"for_electrons": [2.73, 2.63], "for_holes": [3.28, 3.38]}, "PBEsol_on_a_finer_k-mesh": {"for_electrons": [1.82, 1.51], "for_holes": [2.4, 2.7]}, "r²SCAN+rVV10_with_spin": {"for_electrons": [2.29, 1.91], "for_holes": [2.64, 3.02]}}, "upward_field_in_the_film_MV_per_cm": {"r²SCAN+rVV10": -1.2, "PBEsol": -1.8, "LDA": -2.0, "RPBE": -1.4, "TASK": -0.6}, "r²SCAN+rVV10_in_the_middle": {"upward_polarisation_of_its_structure_at_no_field_uC_per_cm2": 134.8, "upward_displacement_field_uC_per_cm2": 134.3, "strain_across_the_film_percent": -0.1}, "r²SCAN+rVV10_cation_planes_from_the_bottom": {"height_A": [0.0, 2.48, 4.97, 7.45, 9.93, 12.41, 14.9, 17.49], "cations'_offset_above_their_layer's_anions_A": [0.58, 0.58, 0.59, 0.59, 0.59, 0.59, 0.59, null], "that_offset_in_the_bulk_A": [0.59, 0.59, 0.59, 0.59, 0.59, 0.59, 0.59, 0.59], "states_at_the_Fermi_level_per_eV_and_cation": [0.023, 0.0013, 0.00021, 7.2e-05, 0.00034, 0.0036, 0.025, 0.033], "cations'_mean_Bader_charge_e": [2.39, 2.4, 2.4, 2.4, 2.4, 2.4, 2.18, 0.86]}, "r²SCAN+rVV10_interfaces": {"bottom": {"outermost_cations_to_the_electrode's_first_plane_A": 2.62, "that_plane's_buckling_A": 0.0, "outermost_non-metals'_heights_beyond_those_cations_A": {"N": [0.58, 0.58, 0.58]}, "contacts_from_the_film_to_the_electrode": [{"pair": "N–Ti", "per_nm2": 12.0, "shortest_and_mean_A": [2.04, 2.04]}, {"pair": "Al–Ti", "per_nm2": 36.0, "shortest_and_mean_A": [3.17, 3.17]}], "Bader_charge_of_the_electrode's_nearer_half_e_per_nm2": 5.23, "outermost_non-metals'_mean_Bader_charges_e": {"N": -2.28}, "search": "PET-MAD relaxed 192 structures, and DFT tried 3. In J/m² over the chosen one they had 0.00, 0.07, 0.15 in r²SCAN+rVV10, roughly, and 0.00, 0.03, 0.15 on PET-MAD."}, "top": {"outermost_cations_to_the_electrode's_first_plane_A": 2.22, "that_plane's_buckling_A": 0.01, "outermost_non-metals'_heights_beyond_those_cations_A": {"N": [-0.69, -0.69]}, "contacts_from_the_film_to_the_electrode": [{"pair": "Al–Ti", "per_nm2": 36.0, "shortest_and_mean_A": [2.82, 2.85]}], "the_film_is_reconstructed_here": "Its outermost cations lie up to 1.8 Å from the bulk's sites.", "Bader_charge_of_the_electrode's_nearer_half_e_per_nm2": 4.95, "outermost_non-metals'_mean_Bader_charges_e": {"N": -2.42}, "search": "PET-MAD relaxed 192 structures, and DFT tried 2. In J/m² over the chosen one they had 0.00, 0.19 in r²SCAN+rVV10, roughly, and 0.00, 0.19 on PET-MAD."}}, "r²SCAN+rVV10_structure": {"formula": "N32Al24Ti12", "cell_A": [[0.0, 5.371, 0.0], [-4.651, 2.685, 0.0], [0.0, 1.799, 29.26]], "atoms_x_y_z_A": "Ti -1.56 4.48 -4.86; Ti -3.10 1.79 -4.86; Ti 0.00 1.80 -4.86; N -1.55 2.69 -3.64; N -3.10 5.38 -3.64; N 0.00 0.01 -3.63; Ti -1.55 0.90 -2.62; Ti 0.00 3.59 -2.62; Ti -3.10 3.59 -2.62; N -1.55 0.90 -0.58; N -3.10 3.59 -0.58; N 0.00 3.59 -0.58; Al 0.00 0.01 0.00; Al -1.55 2.69 0.00; Al -3.10 5.38 0.00; N 0.00 0.00 1.90; N -1.55 2.69 1.90; N -3.10 5.38 1.90; Al -1.55 0.90 2.48; Al -3.10 3.59 2.48; Al 0.00 3.58 2.48; N -1.55 0.90 4.38; N -3.10 3.59 4.38; N 0.00 3.59 4.38; Al 0.00 0.01 4.97; Al -1.55 2.69 4.97; Al -3.10 5.38 4.97; N -4.65 2.69 6.86; N -1.55 2.69 6.86; N -3.10 5.37 6.86; Al -1.55 0.90 7.45; Al -3.10 3.58 7.45; Al -4.65 6.27 7.45; N -1.55 0.90 9.34; N -3.10 3.58 9.34; N -4.65 6.27 9.34; Al -4.65 2.69 9.93; Al -1.55 2.69 9.93; Al -3.10 5.37 9.93; N 0.00 5.37 11.83; N -1.55 2.69 11.83; N -3.10 5.37 11.83; Al -1.55 6.27 12.41; Al -3.10 3.58 12.41; Al 0.00 3.58 12.41; N -1.56 0.90 14.31; N -3.10 3.58 14.31; N 0.00 3.58 14.31; Al 0.00 0.00 14.87; Al -1.55 2.69 14.92; Al -3.10 5.37 14.92; N -1.55 2.69 16.81; N -3.10 5.37 16.81; Al -3.13 1.81 17.49; Al -1.52 4.49 17.49; Al 0.00 1.76 17.50; Ti 0.00 0.01 19.71; Ti -1.55 2.69 19.72; Ti -3.10 5.37 19.72; N -3.09 3.59 20.82; N -1.56 0.91 20.82; N 0.00 3.57 20.82; Ti -1.55 4.48 22.00; Ti 0.00 1.79 22.00; Ti -3.11 1.79 22.00; N 0.00 0.01 23.20; N -1.55 2.69 23.20; N -3.10 5.38 23.20"}}, "polarised_downwards": {"outcome": "It stays polar, with 102% of the bulk's polarisation across its middle.", "between_the_outermost_cation_planes_A": 17.47, "barriers_at_the_bottom_and_top_eV": {"HSE06's edges on r²SCAN+rVV10's line-up": {"for_electrons": [2.58, 1.3], "for_holes": [3.13, 4.4]}, "r²SCAN+rVV10": {"for_electrons": [2.48, 1.21], "for_holes": [2.48, 3.76]}, "PBEsol": {"for_electrons": [2.08, 0.87], "for_holes": [2.18, 3.39]}, "LDA": {"for_electrons": [2.17, 0.95], "for_holes": [2.18, 3.41]}, "RPBE": {"for_electrons": [2.16, 0.95], "for_holes": [2.21, 3.42]}, "TASK": {"for_electrons": [3.25, 1.84], "for_holes": [2.79, 4.21]}, "PBEsol_on_a_finer_k-mesh": {"for_electrons": [2.09, 0.85], "for_holes": [2.17, 3.41]}}, "upward_field_in_the_film_MV_per_cm": {"r²SCAN+rVV10": -7.3, "PBEsol": -6.9, "LDA": -7.0, "RPBE": -6.9, "TASK": -8.1}, "r²SCAN+rVV10_in_the_middle": {"upward_polarisation_of_its_structure_at_no_field_uC_per_cm2": -138.3, "upward_displacement_field_uC_per_cm2": -141.3, "strain_across_the_film_percent": 0.2}, "r²SCAN+rVV10_cation_planes_from_the_bottom": {"height_A": [0.0, 2.54, 5.03, 7.52, 10.01, 12.5, 14.98, 17.47], "cations'_offset_above_their_layer's_anions_A": [-0.64, -0.61, -0.61, -0.6, -0.6, -0.6, -0.6, null], "that_offset_in_the_bulk_A": [-0.59, -0.59, -0.59, -0.59, -0.59, -0.59, -0.59, -0.59], "states_at_the_Fermi_level_per_eV_and_cation": [0.0048, 0.0018, 0.00015, 2.6e-05, 3.3e-05, 0.00031, 0.0032, 0.086], "cations'_mean_Bader_charge_e": [1.44, 2.39, 2.4, 2.4, 2.4, 2.4, 2.39, 1.65]}, "r²SCAN+rVV10_interfaces": {"bottom": {"outermost_cations_to_the_electrode's_first_plane_A": 2.27, "that_plane's_buckling_A": 0.0, "outermost_non-metals'_heights_beyond_those_cations_A": {"N": [-0.64, -0.64, -0.64]}, "contacts_from_the_film_to_the_electrode": [{"pair": "Al–Ti", "per_nm2": 36.0, "shortest_and_mean_A": [2.89, 2.89]}], "the_film_is_reconstructed_here": "Its outermost cations lie up to 1.8 Å from the bulk's sites.", "Bader_charge_of_the_electrode's_nearer_half_e_per_nm2": 4.69, "outermost_non-metals'_mean_Bader_charges_e": {"N": -2.41}, "search": "PET-MAD relaxed 192 structures, and DFT tried 2. In J/m² over the chosen one they had 0.00, 0.13 in r²SCAN+rVV10, roughly, and 0.00, 0.27 on PET-MAD."}, "top": {"outermost_cations_to_the_electrode's_first_plane_A": 2.11, "that_plane's_buckling_A": 0.0, "outermost_non-metals'_heights_beyond_those_cations_A": {"N": [0.68, 0.68]}, "contacts_from_the_film_to_the_electrode": [{"pair": "N–Ti", "per_nm2": 24.0, "shortest_and_mean_A": [2.29, 2.3]}, {"pair": "Al–Ti", "per_nm2": 36.0, "shortest_and_mean_A": [2.75, 2.77]}], "Bader_charge_of_the_electrode's_nearer_half_e_per_nm2": 6.29, "outermost_non-metals'_mean_Bader_charges_e": {"N": -2.38}, "search": "PET-MAD relaxed 192 structures, and DFT tried 2. In J/m² over the chosen one they had 0.07, 0.00 in r²SCAN+rVV10, roughly, and -0.10, 0.00 on PET-MAD."}}, "r²SCAN+rVV10_structure": {"formula": "N32Al24Ti12", "cell_A": [[0.0, 5.371, 0.0], [-4.651, 2.685, 0.0], [-1.55, -0.876, 28.843]], "atoms_x_y_z_A": "N 0.00 5.35 -5.76; N -3.10 5.35 -5.76; N -1.55 2.67 -5.76; Ti -1.55 6.25 -4.56; Ti -3.10 3.57 -4.54; Ti -4.65 6.26 -4.54; N -1.55 4.47 -3.39; N -3.10 7.16 -3.39; N -4.65 4.47 -3.39; Ti -3.10 5.37 -2.27; Ti -1.55 2.68 -2.27; Ti 0.00 5.37 -2.27; Al 0.00 3.58 0.00; Al -3.10 3.58 0.00; Al -1.55 6.26 0.00; N 0.00 5.37 0.64; N -3.10 5.37 0.64; N -1.55 2.68 0.64; Al 0.00 5.37 2.54; Al -3.10 5.37 2.54; Al -1.55 2.68 2.54; N -3.10 7.16 3.14; N -1.55 4.47 3.14; N 0.00 1.79 3.14; Al -3.10 7.16 5.03; Al -1.55 4.47 5.03; Al 0.00 1.79 5.03; N 0.00 5.37 5.63; N -3.10 5.37 5.63; N -1.55 2.68 5.63; Al 0.00 5.37 7.52; Al -3.10 5.37 7.52; Al -1.55 2.68 7.52; N -3.10 7.16 8.12; N -1.55 4.47 8.12; N 0.00 1.79 8.12; Al -3.10 7.16 10.01; Al -1.55 4.47 10.01; Al -4.65 4.47 10.01; N -4.65 8.05 10.61; N -3.10 5.37 10.61; N -1.55 2.68 10.61; Al -1.55 2.68 12.49; Al -4.65 8.05 12.50; Al -3.10 5.37 12.50; N -3.10 7.16 13.10; N -1.55 4.47 13.10; N -4.65 4.47 13.10; Al -3.10 7.16 14.98; Al -1.55 4.47 14.98; Al -4.65 4.47 14.98; N -3.10 5.36 15.58; N -4.65 8.05 15.59; N -1.55 2.68 15.59; Al -4.62 2.71 17.47; Al -3.10 5.32 17.47; Al -1.58 2.71 17.47; N -1.56 6.26 18.15; N -4.64 6.27 18.15; Ti -3.10 1.80 19.58; Ti -4.64 4.47 19.59; Ti -1.56 4.47 19.59; N -1.55 2.69 20.69; N 0.00 5.37 20.69; N -3.10 5.37 20.70; Ti -0.01 3.58 21.84; Ti -1.54 0.90 21.84; Ti -3.10 3.57 21.85"}}, "notes_on_the_results": {"doubts": ["With the film polarised upwards, spin moves r²SCAN+rVV10's barriers by up to 0.170 eV (3.4% of its gap), and the voltage across the film from -0.212 to -0.381 V (by 80%)."]}, "run_times": ["r²SCAN+rVV10 relaxation of the film's bulk crystal in VASP (4 atoms): 126 s on 32 vCPUs (AMD EPYC).", "r²SCAN+rVV10, PBEsol, LDA, RPBE, TASK band edges of the film's bulk crystal in VASP (4 atoms): 22 s on 32 vCPUs (AMD EPYC).", "HSE06 band edges of the film's bulk crystal in VASP (4 atoms): 49 s on 32 vCPUs (AMD EPYC).", "r²SCAN+rVV10 Berry phases and PBEsol optical permittivity of the film's bulk crystal in VASP (4 atoms): 206 s on 32 vCPUs (Intel Xeon).", "r²SCAN+rVV10 relaxation of an electrode's bulk crystal in VASP (8 atoms): 752 s on 16 vCPUs (AMD EPYC).", "r²SCAN+rVV10 relaxation and single points of a molecule in VASP (2 atoms): 178 s on 16 vCPUs (AMD EPYC).", "search for an interface's structure with the learned potential PET-MAD, 4 runs (44 to 45 atoms): 105 to 171 s each on 32 vCPUs (AMD EPYC, Intel Xeon).", "first relaxation of a capacitor with the learned potential PET-MAD, 11 runs (56 to 69 atoms): 11 to 14 s each on 8 vCPUs (Intel Xeon).", "r²SCAN+rVV10 relaxation of a capacitor in VASP, with steps from PET-MAD, 11 runs (56 to 69 atoms): 474 to 1,181 s each on 32 vCPUs (AMD EPYC, Intel Xeon).", "r²SCAN+rVV10 single point of a capacitor in VASP, with Bader charges by critic2, 3 runs (68 to 69 atoms): 287 to 299 s each on 32 vCPUs (AMD EPYC, Intel Xeon).", "PBEsol, LDA, RPBE single points of a capacitor in VASP, 3 runs (68 to 69 atoms): 280 to 329 s each on 32 vCPUs (AMD EPYC, Intel Xeon).", "PBEsol single point of a capacitor in VASP, 3 runs (68 to 69 atoms): 317 to 363 s each on 32 vCPUs (AMD EPYC, Intel Xeon).", "r²SCAN+rVV10 single point of a capacitor with spin in VASP, 3 runs (68 to 69 atoms): 660 to 741 s each on 32 vCPUs (AMD EPYC, Intel Xeon).", "TASK single point of a capacitor in VASP, 3 runs (68 to 69 atoms): 285 to 391 s each on 32 vCPUs (AMD EPYC).", "r²SCAN+rVV10 band edges and Berry phase of a crystal that repeats the film's middle in VASP, 3 runs (4 atoms): 37 to 50 s each on 32 vCPUs (AMD EPYC, Intel Xeon)."]}